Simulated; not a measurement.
{"formula": "RuRh2Au", "space_group": "P4/mmm", "property": "electric field gradients and quadrupole couplings", "method": {"name": "r²SCAN", "program": "dft", "known_error": "These runs use's own PAW data, which differ from the ground state's."}, "notes": ["The gradients are for atoms at rest. Vzz is the tensor's principal value of largest size. A coupling is the size of eQVzz/h, for the isotope's tabulated quadrupole moment Q (Stone, IAEA, INDC(NDS)-0833, 2021).", "Spin–orbit coupling is left out, which can move the gradients at and beside Au. In our tests it moved some heavy elements' by next to nothing, and Bi's in Bi₂Se₃ by over half."], "caution": "Some of these results are doubtful; see the notes after them.", "values": {"sites": {"Ru": {"Vzz_1e21_V_per_m2": -2.35, "asymmetry": 0.0, "isotope": "101Ru", "quadrupole_coupling_size_MHz": 26.1, "highest_NQR_line_MHz": 7.84}, "Rh": {"Vzz_1e21_V_per_m2": 0.8, "asymmetry": 0.0}, "Au": {"Vzz_1e21_V_per_m2": 6.89, "asymmetry": 0.0, "Vzz_axis": "along c", "isotope": "197Au", "quadrupole_coupling_size_MHz": 91.1, "highest_NQR_line_MHz": 45.5}}}, "structure": {"cell": {"a": 2.732, "c": 7.825}, "sites": [["Ru", "1a", 0, 0, 0], ["Rh", "2h", 0.5, 0.5, 0.2294], ["Au", "1b", 0, 0, 0.5]], "relaxed_in": "r²SCAN", "starting_structure": "a calculated one from the Alexandria database"}, "ground_state": {"method": "r²SCAN", "program": "dft", "energy_above_hull_meV_per_atom": 78, "magnetic_order": "none"}, "notes_on_the_results": {"notes": ["By Löwdin's projections in the DFT code, Au's d orbitals hold 9.66 electrons, and dxy + dx²−y² − (dxz + dyz)/2 − dz² is +0.02, with z along the axis of Vzz. These counts move charge from anions to cations, so they compare only between sites with like neighbours, and to about 0.03 electron. A positive imbalance makes Vzz more positive, but uneven p orbitals, which aren't counted, often outweigh it.", "The gradient at Au is less sure than the known error says. Those of linear gold(I) were 11 to 38% too small, and those of square-planar gold(III) up to 1.9 mm/s off, most of all where the measured one is near zero.", "At Ru and Rh, a coarser mesh of k-points may change the gradient by up to a quarter, or by 0.04 × 10²¹ V/m² where it is small."]}, "run_times": {"this_property": ["r²SCAN single point with electric field gradients (4 atoms, 16,820 k-points): 2.8 min on 4 vCPUs (Intel Xeon).", "r²SCAN single point with electric field gradients on a coarser k-mesh as a check (4 atoms, 6,776 k-points): 65 s on 4 vCPUs (Intel Xeon).", "r²SCAN single point (4 atoms, 3,468 k-points): 15 s on 4 vCPUs (AMD EPYC).", "Together these used 17 vCPU-minutes."]}}